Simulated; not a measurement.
{"formula": "In5GaCl8", "space_group": "F-43m", "property": "Bader charges", "method": {"name": "r²SCAN+rVV10, with Bader's analysis of the density", "program": "our DFT code", "known_error": "In our tests on over 100 crystals, our DFT code's and VASP's mean charges of an element differed by 0.01 e in the median, and by about 0.3 e at most, in perchlorates, where our DFT code's match a calculation with all the electrons."}, "notes": ["Sites are numbered by element in the order of the structure's list, and are given only where an element's atoms differ by 0.05 e or more.", "A Bader charge is not an oxidation state: in a salt it's usually smaller, and in an alloy it also counts how the atoms share the space.", "Our own script averages the atoms' charges, and gives any maximum of the density on a bond between two like atoms of a non-metal or metalloid to those atoms.", "The remaining notes are on the crystal's structure and ground state.", "The gap of a halide in r²SCAN+rVV10 is typically 25 to 35% too narrow, by our tests."], "structure": {"cell": {"a": 12.394}, "sites": [["In", "4a", 0, 0, 0], ["In", "16e", 0.6235, 0.6235, 0.6235], ["Ga", "4c", 0.25, 0.25, 0.25], ["Cl", "16e", 0.3515, 0.3515, 0.3515], ["Cl", "16e", 0.8577, 0.8577, 0.8577]], "relaxed_in": "r²SCAN+rVV10", "starting_structure": "a calculated one from the Alexandria database"}, "values": {"mean_charges_e": {"In": 0.79, "Ga": 1.64, "Cl": -0.7}, "charges_of_unlike_sites_e": {"Cl1": -0.65, "Cl2": -0.74}, "mean_basin_volumes_Å3": {"In": 33.0, "Ga": 11.0, "Cl": 35.4}}, "ground_state": {"method": "r²SCAN+rVV10", "program": "our DFT code", "energy_above_hull_meV_per_atom": 71, "magnetic_order": "none"}, "notes_on_the_results": {"notes": ["The basins leave out 4% of the cell, where the density is under 0.001 electrons per bohr³."]}, "run_times": {"this_property": ["Our DFT code, r²SCAN+rVV10 single point with Bader charges (14 atoms, 5×5×5 k-mesh): 46 s on 4 vCPUs (Intel Xeon)."]}}